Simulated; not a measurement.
{"title": "Si₃H₈(g) + H* → Si₂H₅* + SiH₄(g), at a surface Sn atom next to Ge on H-covered Ge(001)-2×1", "sort": "exchange with a surface group", "process": "epitaxy on Ge from the vapour, or its doping, pretreatment or contamination", "equation": "Si₃H₈(g) + H* → Si₂H₅* + SiH₄(g)", "surface": "H-covered Ge(001)-2×1: rows of dimers, eight to a cell. Each dangling bond bears H. The site is the two atoms of one dimer (Sn and Ge), which each bear H. The step takes place at the first of those two atoms. In the equation, * marks a group on the surface.", "molecules": ["trisilane"], "series": [{"series": "exchange with a surface group, as the reaction changes (crystal: Ge; face: (001)-2×1; cover of the other sites: H; at a surface Sn atom next to Ge)", "what_changes": "the reaction", "here": "Si₃H₈(g) + H* → Si₂H₅* + SiH₄(g)"}, {"series": "exchange with a surface group, as the site's atoms change (reaction: Si₃H₈(g) + H* → Si₂H₅* + SiH₄(g); crystal: Ge; face: (001)-2×1; cover of the other sites: H)", "what_changes": "the site's atoms", "here": "at a surface Sn atom next to Ge"}], "method": {"slab": "The slab has 7 atomic layers, and was built at the bulk's r²SCAN+rVV10 lattice constants. Its lowest two layers are held, as is the underside's ending of H. The top's reconstruction and cover were chosen, and weren't tested against others. For this record DFT relaxed all but the 64 held atoms of the slab's 160 (SnGe₁₁₁H₄₈), in a periodic cell of 16.00 by 16.00 Å at 90° (2.56 nm²) that is 27.5 Å high.", "dft": "Plane-wave PAW DFT in our DFT code, with a cutoff of 510 eV (around which the plane waves fade out), the single k-point (0.25, 0.25), Gaussian smearing of 0.02 eV and a dipole correction. Each gas is one molecule in a box, at the same cutoff. Structures were converged on r²SCAN+rVV10's own forces, to 0.03 eV/Å unless a doubt says otherwise, by our optimiser, in which a learned potential only chooses the next point. Each energy is then a single point with a search for lower electronic states, magnetic ones included. The values in HSE06-D3(BJ), rev-vdW-DF2, RPBE and ωB97M-V are such single points on r²SCAN+rVV10's structures, and not those methods' own minima or saddles. RPBE has no dispersion term, so can put a state that dispersion binds, as it does a large adsorbed molecule, far too high.", "search": "Paths were searched with the potential PET-MAD (PET-MAD-S 1.6, learned from r²SCAN without spin), with D3(BJ) added. From 2 choices of reacting atoms it relaxed 112 poses with the bonds half made, tried to climb from 22 of them to saddles, and drove the bonds from 10 other starts, and found 10 paths, repeats included. The choices were of these sorts: the two bonds swap partners; the molecule's Si atom gives one of its own H atoms to the leaving group, and takes the surface's. 6 of the lowest paths were then tried in DFT. The record gives one that runs downhill from the gas if there is one, and otherwise the lowest, preferring those without side reactions. Each saddle has a negative curvature in DFT, and was followed down on both sides. A lower path, or another reaction altogether, may exist. Any barrier between the gas and the path's start wasn't searched for in DFT.", "clusters": "A value “on a cluster” is the slab's in ωB97M-V, plus the named method's less ωB97M-V's on H18Ge3Si3Sn, which is cut from each structure around the reacting atoms, with H on its 8 cut bonds. A gas is its own cluster. Those runs are our DFT code's, all-electron and scalar-relativistic, with the functionals in x2c-TZVPPall with added diffuse functions, and with no counterpoise correction. CCSD(T) is on restricted Hartree–Fock orbitals, with a frozen core and frozen natural orbitals, in x2c-TZVPPall, and MP2 adds the step to x2c-QZVPPall with diffuse functions, without extrapolating. Whatever the cluster leaves out, such as most of a molecule's binding by dispersion, stays the hybrid's. As a test of the cut, the change from r²SCAN+rVV10 to ωB97M-V in the barrier differs by 0.03 eV between cluster and slab, or 2% of that value.", "zero_point_terms": "They are harmonic, from the vibrations of 17 atoms at and around the reacting bonds, with all the others held. Each is for r²SCAN+rVV10's own states, and needn't suit a method whose value is between others.", "warnings": "The optimiser's points go through the program's interface for dynamics, which can warn of a trajectory's energy whenever the search jumps to an unrelated structure. A real change of electronic state at a given structure shows against its single point, and is then listed as a doubt."}, "known_errors": ["This sort of step hasn't been checked against measurements. Where 17 of our saddles' energies from the gas were set against experiments, mostly for small molecules on silicon and metals, r²SCAN+rVV10 was off by 0.38 eV on average (70% of their mean size), and too low in 16. On the same structures the error was 0.30 eV (55%) in rev-vdW-DF2, 0.28 eV (51%) in RPBE.", "In 94 random steps of this kind, a second search with two to four times the tries found a path more than 0.1 eV lower, or one with no barrier, in 6, where barriers averaged 1.0 eV. Six slower ones hadn't ended, and neither search can find a mechanism that wasn't among its routes.", "On our structures, mostly of non-metals, VASP's single points repeated 133 of r²SCAN+rVV10's barriers to 0.008 eV on average (1% of their mean size), and 159 reaction energies to 0.012 eV (1%). A finer k-mesh moved such values by under 0.01 eV on average (under 1%), and by 0.17 eV at most.", "Energies are electronic ones, extrapolated to no smearing, with no zero-point, thermal or entropy terms and no spin–orbit coupling. They hold for this slab and coverage, and the slab's size wasn't varied for this case."], "doubts": ["Some of these results are doubtful; see the notes after them."], "reacting_bonds": {"site_and_mechanism": "the molecule's Si atom gives one of its own H atoms to the leaving group, and takes the surface's", "bonds_to_form": ["Si161–Sn11", "Si161–H159", "H170–Si162"], "bonds_to_break": ["Si161–Si162", "Si161–H170", "Sn11–H159"]}, "outcome": "One saddle was found on the path.", "values": [{"quantity": "barrier", "definition": "The energy of the saddle less that of the adsorbed complex. The path itself starts 0.08 eV above the latter, and no barrier between those two was calculated.", "eV": {"r²SCAN+rVV10": 1.75, "CCSD(T) on a cluster": 1.86, "HSE06-D3(BJ)": 1.74, "rev-vdW-DF2": 1.63, "RPBE": 1.57, "ωB97M-V": 1.75}, "agreement": "The slab's 4 methods with dispersion span 0.12 eV, or 7% of r²SCAN+rVV10's value.", "zero_point_term_to_add_eV": {"r²SCAN+rVV10": -0.04}}, {"quantity": "saddle's energy from the gas", "definition": "The energy of the saddle less that of the reactants apart. It's negative where the saddle lies below the gas's level.", "eV": {"r²SCAN+rVV10": 1.3, "CCSD(T) on a cluster": 1.25, "HSE06-D3(BJ)": 1.06, "rev-vdW-DF2": 1.19, "RPBE": 2.0, "ωB97M-V": 1.14}, "agreement": "The slab's 4 methods with dispersion agree on the sign, and span 0.24 eV, or 18% of r²SCAN+rVV10's value. RPBE, without dispersion, has the same sign as r²SCAN+rVV10.", "zero_point_term_to_add_eV": {"r²SCAN+rVV10": -0.01}}, {"quantity": "reverse barrier", "definition": "The energy of the saddle less that of the path's end.", "eV": {"r²SCAN+rVV10": 2.06, "CCSD(T) on a cluster": 2.14, "HSE06-D3(BJ)": 2.02, "rev-vdW-DF2": 1.95, "RPBE": 2.11, "ωB97M-V": 2.02}, "agreement": "The slab's 4 methods with dispersion span 0.11 eV, or 5% of r²SCAN+rVV10's value.", "zero_point_term_to_add_eV": {"r²SCAN+rVV10": -0.08}}, {"quantity": "largest rise", "definition": "Each method's own largest rise from one state to a later one, between the reactants and the products, among the states that it calculated. In r²SCAN+rVV10 it's from the adsorbed complex to the saddle.", "eV": {"r²SCAN+rVV10": 1.75, "CCSD(T) on a cluster": 1.86, "HSE06-D3(BJ)": 1.74, "rev-vdW-DF2": 1.63, "RPBE": 2.0, "ωB97M-V": 1.75}, "agreement": "The slab's 4 methods with dispersion span 0.12 eV, or 7% of r²SCAN+rVV10's value.", "zero_point_term_to_add_eV": {"r²SCAN+rVV10": -0.04}}, {"quantity": "adsorption energy", "definition": "The energy of the adsorbed complex less that of the reactants apart. It's negative where the gas binds, before it reacts. Only places near the reacting sites were searched.", "eV": {"r²SCAN+rVV10": -0.45, "CCSD(T) on a cluster": -0.61, "HSE06-D3(BJ)": -0.69, "rev-vdW-DF2": -0.43, "RPBE": 0.43, "ωB97M-V": -0.61}, "agreement": "The slab's 4 methods with dispersion agree on the sign, and span 0.26 eV, or 58% of r²SCAN+rVV10's value. RPBE, without dispersion, has the opposite sign to r²SCAN+rVV10.", "zero_point_term_to_add_eV": {"r²SCAN+rVV10": 0.04}}, {"quantity": "reaction energy", "definition": "The energy of the products apart less that of the reactants apart. It's negative where the step releases energy. The surface after was relaxed from this path's end, and may not be in its lowest form.", "eV": {"r²SCAN+rVV10": -0.55, "CCSD(T) on a cluster": -0.64, "HSE06-D3(BJ)": -0.67, "rev-vdW-DF2": -0.58, "RPBE": -0.32, "ωB97M-V": -0.61}, "agreement": "The slab's 4 methods with dispersion agree on the sign, and span 0.12 eV, or 22% of r²SCAN+rVV10's value. RPBE, without dispersion, has the same sign as r²SCAN+rVV10.", "zero_point_term_to_add_eV": {"r²SCAN+rVV10": 0.02}}, {"quantity": "reaction energy to the lowest product found", "definition": "The same equation's energy, to the lowest product of a separate search over sites and conformers, which a learned potential proposed and DFT relaxed. No path to that product was calculated. This case's series take this value. In it Sn11 is bonded to Si161, Ge27, Ge23 and Ge12; H159 is bonded to Si161; Si161 is bonded to H171, H159, Si166 and Sn11. It's the lower of the two in r²SCAN+rVV10, but in RPBE the product of the plain reaction energy lies lower.", "eV": {"r²SCAN+rVV10": -0.6, "HSE06-D3(BJ)": -0.75, "rev-vdW-DF2": -0.62, "RPBE": -0.19, "ωB97M-V": -0.7}, "agreement": "The slab's 4 methods with dispersion agree on the sign, and span 0.15 eV, or 25% of r²SCAN+rVV10's value. RPBE, without dispersion, has the same sign as r²SCAN+rVV10."}, {"quantity": "reaction energy before anything leaves", "definition": "The energy of the path's end less that of the reactants apart.", "eV": {"r²SCAN+rVV10": -0.75, "CCSD(T) on a cluster": -0.89, "HSE06-D3(BJ)": -0.96, "rev-vdW-DF2": -0.75, "RPBE": -0.11, "ωB97M-V": -0.88}, "agreement": "The slab's 4 methods with dispersion agree on the sign, and span 0.21 eV, or 28% of r²SCAN+rVV10's value. RPBE, without dispersion, has the same sign as r²SCAN+rVV10.", "zero_point_term_to_add_eV": {"r²SCAN+rVV10": 0.07}}, {"quantity": "desorption energy of what leaves", "definition": "The energy of the products apart less that of the path's end. It includes the surface's relaxation afterwards, and no barrier to it was searched for.", "eV": {"r²SCAN+rVV10": 0.2, "CCSD(T) on a cluster": 0.25, "HSE06-D3(BJ)": 0.29, "rev-vdW-DF2": 0.18, "RPBE": -0.21, "ωB97M-V": 0.26}, "agreement": "The slab's 4 methods with dispersion agree on the sign, and span 0.11 eV, or 55% of r²SCAN+rVV10's value. RPBE, without dispersion, has the opposite sign to r²SCAN+rVV10.", "zero_point_term_to_add_eV": {"r²SCAN+rVV10": -0.05}}], "rate_constants": {"about": "log₁₀ of rates in s⁻¹ over one saddle at one site, by harmonic transition-state theory. Each takes its method's energies, and r²SCAN+rVV10's quantum vibrations of the atoms that the zero-point terms cover, with those under 50 cm⁻¹ raised to that. The spread is that of the methods with dispersion. It isn't the whole error, since tunnelling, other paths, anharmonic motion and the other atoms' entropy are left out. None is given where a barrier is too low for the theory, or from a molecule that the method binds by under 3kT. They haven't been checked against measurements, and aren't rates of growth or etching.", "tables": [{"of": "From the gas over the saddle. It's for a free site and an ideal gas at 1 Torr, and holds while adsorbed molecules mostly desorb again. None is given where they would mostly fill the site.", "rates": [{"celsius": 300, "log10_per_second": {"r²SCAN+rVV10": -10.6, "CCSD(T) on a cluster": -10.1, "HSE06-D3(BJ)": -8.4, "rev-vdW-DF2": -9.6, "RPBE": -16.7, "ωB97M-V": -9.1}, "spread_in_decades": 2.2}, {"celsius": 400, "log10_per_second": {"r²SCAN+rVV10": -8.7, "CCSD(T) on a cluster": -8.4, "HSE06-D3(BJ)": -6.9, "rev-vdW-DF2": -7.9, "RPBE": -14.0, "ωB97M-V": -7.5}, "spread_in_decades": 1.8}, {"celsius": 500, "log10_per_second": {"r²SCAN+rVV10": -7.4, "CCSD(T) on a cluster": -7.1, "HSE06-D3(BJ)": -5.8, "rev-vdW-DF2": -6.7, "RPBE": -11.9, "ωB97M-V": -6.3}, "spread_in_decades": 1.6}]}, {"of": "From the adsorbed complex over the saddle. The molecule can desorb instead, so this doesn't rank gases by how readily they react.", "rates": [{"celsius": 300, "log10_per_second": {"r²SCAN+rVV10": -2.0, "CCSD(T) on a cluster": -3.0, "HSE06-D3(BJ)": -1.9, "rev-vdW-DF2": -0.9, "RPBE": null, "ωB97M-V": -2.0}, "spread_in_decades": 2.1}, {"celsius": 400, "log10_per_second": {"r²SCAN+rVV10": 0.2, "CCSD(T) on a cluster": -0.6, "HSE06-D3(BJ)": 0.3, "rev-vdW-DF2": 1.2, "RPBE": null, "ωB97M-V": 0.2}, "spread_in_decades": 1.8}, {"celsius": 500, "log10_per_second": {"r²SCAN+rVV10": 1.9, "CCSD(T) on a cluster": 1.2, "HSE06-D3(BJ)": 2.0, "rev-vdW-DF2": 2.8, "RPBE": null, "ωB97M-V": 1.9}, "spread_in_decades": 1.6}]}, {"of": "Backwards from the path's end over the saddle. The molecule can desorb instead, so this doesn't rank gases by how readily they react.", "rates": [{"celsius": 300, "log10_per_second": {"r²SCAN+rVV10": -5.2, "CCSD(T) on a cluster": -5.9, "HSE06-D3(BJ)": -4.8, "rev-vdW-DF2": null, "RPBE": null, "ωB97M-V": -4.8}}, {"celsius": 400, "log10_per_second": {"r²SCAN+rVV10": null, "CCSD(T) on a cluster": -3.2, "HSE06-D3(BJ)": -2.3, "rev-vdW-DF2": null, "RPBE": null, "ωB97M-V": -2.3}}, {"celsius": 500, "log10_per_second": {"r²SCAN+rVV10": null, "CCSD(T) on a cluster": null, "HSE06-D3(BJ)": -0.4, "rev-vdW-DF2": null, "RPBE": null, "ωB97M-V": -0.4}}]}]}, "notes": ["HSE06-D3(BJ)'s values are less sure, since the program warned of the saddle (dispersion reference change)."], "states": {"about": "All of these are r²SCAN+rVV10's, unless a key names another method. An atom's number is its place in the cell, and a bonded neighbour is any atom within about 1.3 times the sum of the covalent radii, which at a saddle can be a mere contact. Energies count from the surface before the step, with any arriving gas far away. An imaginary wavenumber is from DFT's curvature along a direction that the optimiser's model gave, so its size is a lower limit. Stiff vibrations are the harmonic ones above 1300 cm⁻¹, of the atoms around the reacting bonds alone. Bader's charges are left out where their basins were doubtful, and on a slab with covalent bonds between like atoms, where their signs can mislead. Löwdin's are on another scale, and are too positive by the electrons that their orbitals miss, as their mean shows. A slab's gap and edges are those of the whole thin slab at its k-points, surface states and underside included, so they aren't the material's own. Those points omit Γ, so they can overstate even the slab's gap, and serve only to compare states. Where a molecule has no bound empty level, its LUMO is a state of its box. The dipole is the whole cell's, and is positive where its positive end is on top.", "in_order": [{"state": "the surface before the step", "is": "a minimum", "lengths_Å": {"Sn11–H159": 1.72}, "stiff_vibrations_per_cm": [1851, 2051], "bonded_neighbours_Å": {"Sn11": "H159 1.72, Ge23 2.61, Ge27 2.61, Ge12 2.67", "H159": "Sn11 1.72"}, "loewdin_charges_e": {"Sn11": 0.34, "H159": -0.07, "mean of all atoms": 0.03}, "gap_eV": {"r²SCAN+rVV10": 1.78, "HSE06-D3(BJ)": 2.17}, "band_edges_from_the_vacuum_eV": {"r²SCAN+rVV10": {"highest_filled": -5.12, "lowest_empty": -3.34}, "HSE06-D3(BJ)": {"highest_filled": -5.29, "lowest_empty": -3.12}}, "dipole_e_Å": 0.19}, {"state": "the arriving gas", "is": "a molecule of Si₃H₈", "lengths_Å": {"H170–Si162": 3.16, "Si161–Si162": 2.34, "Si161–H170": 1.49}, "stiff_vibrations_per_cm": [2191, 2198, 2209, 2213, 2217, 2218, 2220, 2222], "bonded_neighbours_Å": {"Si161": "H171 1.49, H170 1.49, Si162 2.34, Si166 2.34", "Si162": "H163 1.48, H165 1.49, H164 1.49, Si161 2.34", "H170": "Si161 1.49"}, "loewdin_charges_e": {"Si161": 0.24, "Si162": 0.4, "H170": -0.06, "mean of all atoms": 0.05}, "homo_lumo_gap_eV": {"r²SCAN+rVV10": 6.35, "HSE06-D3(BJ)": 6.88}}, {"state": "the adsorbed complex", "is": "a minimum off the path, the lowest that was found with the gas whole, which may lie at another site", "energy_eV": -0.45, "lengths_Å": {"H170–Si162": 3.19, "Si161–Si162": 2.35, "Si161–H170": 1.49, "Si162–H151": 2.77, "Si161–H151": 2.8}, "bonded_neighbours_Å": {"H151": "Ge7 1.54", "Si161": "H171 1.49, H170 1.49, Si166 2.34, Si162 2.35", "Si162": "H165 1.49, H164 1.49, H163 1.49, Si161 2.35", "H170": "Si161 1.49"}, "loewdin_charges_e": {"H151": -0.05, "Si161": 0.21, "Si162": 0.38, "H170": -0.08, "mean of all atoms": 0.03}, "gap_eV": {"r²SCAN+rVV10": 1.78, "HSE06-D3(BJ)": 2.17}, "dipole_e_Å": 0.16}, {"state": "the path's start", "is": "a minimum", "energy_eV": -0.37, "lengths_Å": {"Si161–Sn11": 4.34, "Si161–H159": 3.13, "H170–Si162": 3.21, "Si161–Si162": 2.34, "Si161–H170": 1.49, "Sn11–H159": 1.72}}, {"state": "the saddle", "is": "a saddle", "energy_eV": 1.3, "lengths_Å": {"Si161–Sn11": 3.37, "Si161–H159": 2.39, "H170–Si162": 1.62, "Si161–Si162": 2.79, "Si161–H170": 1.66, "Sn11–H159": 1.75}, "angles_deg": {"Si162–Si161–Sn11": 164, "H170–Si161–Sn11": 165, "H159–Sn11–Si161": 42, "Si162–Si161–H159": 134, "H170–Si161–H159": 165, "Sn11–H159–Si161": 108, "Si161–Si162–H170": 32, "Si161–H170–Si162": 117}, "imaginary_wavenumber_per_cm": 112, "bonded_neighbours_Å": {"Sn11": "H159 1.75, Ge27 2.61, Ge23 2.61, Ge12 2.67", "H159": "Sn11 1.75", "Si161": "H171 1.51, H170 1.66, Si166 2.38, Si162 2.79", "Si162": "H165 1.48, H163 1.48, H164 1.48, H170 1.62, Si161 2.79", "H170": "Si162 1.62, Si161 1.66"}, "loewdin_charges_e": {"Sn11": 0.35, "H159": -0.08, "Si161": -0.01, "Si162": 0.64, "H170": -0.06, "mean of all atoms": 0.03}, "gap_eV": {"r²SCAN+rVV10": 1.74, "HSE06-D3(BJ)": 2.14}, "dipole_e_Å": 0.25}, {"state": "the path's end", "is": "a minimum", "energy_eV": -0.75, "lengths_Å": {"Si161–Sn11": 2.57, "Si161–H159": 1.49, "H170–Si162": 1.49, "Si161–Si162": 4.1, "Si161–H170": 3.42, "Sn11–H159": 3.3}, "bonded_neighbours_Å": {"Sn11": "Si161 2.57, Ge27 2.62, Ge23 2.62, Ge12 2.67", "H159": "Si161 1.49", "Si161": "H171 1.49, H159 1.49, Si166 2.33, Sn11 2.57", "Si162": "H163 1.48, H164 1.48, H165 1.48, H170 1.49", "H170": "Si162 1.49"}, "loewdin_charges_e": {"Sn11": 0.22, "H159": -0.05, "Si161": 0.21, "Si162": 0.52, "H170": -0.1, "mean of all atoms": 0.03}, "gap_eV": {"r²SCAN+rVV10": 1.78, "HSE06-D3(BJ)": 2.17}, "dipole_e_Å": 0.24}, {"state": "the surface after the step", "is": "a minimum", "lengths_Å": {"Si161–Sn11": 2.57, "Si161–H159": 1.49, "Sn11–H159": 3.32}, "stiff_vibrations_per_cm": [2044, 2185, 2197, 2205, 2211, 2223], "bonded_neighbours_Å": {"Sn11": "Si161 2.57, Ge23 2.62, Ge27 2.62, Ge12 2.68", "H159": "Si161 1.49", "Si161": "H171 1.49, H159 1.49, Si166 2.34, Sn11 2.57"}, "loewdin_charges_e": {"Sn11": 0.22, "H159": -0.05, "Si161": 0.21, "mean of all atoms": 0.03}, "gap_eV": {"r²SCAN+rVV10": 1.78, "HSE06-D3(BJ)": 2.17}, "band_edges_from_the_vacuum_eV": {"r²SCAN+rVV10": {"highest_filled": -5.08, "lowest_empty": -3.3}, "HSE06-D3(BJ)": {"highest_filled": -5.26, "lowest_empty": -3.09}}, "dipole_e_Å": 0.25}, {"state": "the leaving gas", "is": "a molecule of SiH₄", "lengths_Å": {"H170–Si162": 1.48}, "stiff_vibrations_per_cm": [2237, 2242, 2242, 2242], "bonded_neighbours_Å": {"Si162": "H170 1.48, H165 1.48, H163 1.48, H164 1.48", "H170": "Si162 1.48"}, "loewdin_charges_e": {"Si162": 0.56, "H170": -0.08, "mean of all atoms": 0.05}, "homo_lumo_gap_eV": {"r²SCAN+rVV10": 8.81, "HSE06-D3(BJ)": 9.02}}]}, "structures": {"about": "Positions in Å of the reacting groups and the atoms that hold them, with the vacuum along +z. The slab is periodic in its plane, so two bonded atoms may be printed a cell apart. The minima and saddles are r²SCAN+rVV10's.", "the path's start": "Sn11 8.75 8.01 15.54; Ge12 11.40 8.00 15.39; Ge23 8.09 5.94 14.09; Ge27 8.09 10.07 14.08; H159 8.17 8.03 17.16; Si161 5.77 6.30 18.21; Si162 3.74 5.59 19.13; H163 2.58 5.96 18.28; H164 3.73 4.12 19.33; H165 3.58 6.24 20.46; Si166 7.56 5.35 19.40; H167 8.87 5.70 18.79; H168 7.53 5.87 20.79; H169 7.43 3.88 19.43; H170 5.87 5.96 16.76; H171 5.85 7.78 18.34", "the saddle": "Sn11 8.76 8.02 15.51; Ge12 11.42 8.00 15.39; Ge23 8.09 5.93 14.10; Ge27 8.09 10.09 14.06; H159 8.16 8.10 17.14; Si161 6.38 6.51 17.36; Si162 4.65 5.79 19.42; H163 3.41 6.58 19.21; H164 4.32 4.37 19.72; H165 5.47 6.34 20.51; Si166 8.03 5.85 18.93; H167 9.34 5.74 18.24; H168 8.21 6.79 20.08; H169 7.72 4.50 19.50; H170 5.17 5.52 17.92; H171 5.80 7.69 18.12", "the path's end": "Sn11 8.72 8.02 15.57; Ge12 11.39 8.00 15.38; Ge23 8.09 5.94 14.10; Ge27 8.10 10.06 14.06; H159 8.73 9.54 18.49; Si161 8.04 8.30 18.03; Si162 5.06 5.57 18.65; H163 3.60 5.83 18.57; H164 5.30 4.14 18.97; H165 5.64 6.41 19.73; Si166 8.81 6.50 19.30; H167 10.26 6.35 19.04; H168 8.60 6.72 20.76; H169 8.13 5.24 18.91; H170 5.70 5.91 17.36; H171 6.58 8.52 18.15"}, "notes_on_the_results": {"doubts": ["Another proposed path, which might be lower, came to nothing in DFT. It reacted in another way first."]}, "run_times": ["relaxations with the learned potential PET-MAD and D3(BJ) (160 atoms): 27 s on 8 vCPUs (AMD EPYC).", "search for the step's paths with the learned potential PET-MAD and D3(BJ) (171 atoms): 4,265 s on 16 vCPUs (AMD EPYC).", "r²SCAN+rVV10 relaxation in our DFT code, with the learned potential PET-MAD choosing the steps, 8 runs (160 to 171 atoms): 120 to 428 s each on 16 vCPUs (AMD EPYC, Intel Xeon, Intel Xeon 6975P-C).", "r²SCAN+rVV10 single point in our DFT code, with a search for lower electronic states, 11 runs (160 to 171 atoms): 228 to 909 s each on 16 vCPUs (AMD EPYC, Intel Xeon, Intel Xeon Platinum 8259CL).", "r²SCAN+rVV10 relaxation of a molecule in our DFT code, with the learned potential PET-MAD choosing the steps, 2 runs (5 to 11 atoms): 22 to 24 s each on 8 vCPUs (AMD EPYC).", "r²SCAN+rVV10 single point of a molecule in our DFT code, with a search for lower electronic states, 2 runs (5 to 11 atoms): 24 to 31 s each on 8 vCPUs (AMD EPYC).", "r²SCAN+rVV10 search for saddles and their ends in our DFT code, with the learned potential PET-MAD choosing the steps (171 atoms): 14,444 s on 16 vCPUs (Intel Xeon).", "search for the lowest product with the learned potential PET-MAD and D3(BJ) (171 atoms): 477 s on 16 vCPUs (Intel Xeon).", "rev-vdW-DF2 single point in our DFT code, with a search for lower electronic states, 2 runs (160 to 166 atoms): 150 to 245 s each on 16 vCPUs (AMD EPYC).", "RPBE single point in our DFT code, with a search for lower electronic states, 2 runs (160 to 166 atoms): 179 to 249 s each on 16 vCPUs (AMD EPYC, Intel Xeon).", "HSE06-D3(BJ) single point in our DFT code, with a search for lower electronic states (166 atoms): 43 s on one H100.", "ωB97M-V single point in our DFT code, with a search for lower electronic states (166 atoms): 130 s on one H100.", "rev-vdW-DF2 single point of a molecule in our DFT code, with a search for lower electronic states, 2 runs (5 to 11 atoms): 13 to 17 s each on 8 vCPUs (AMD EPYC).", "RPBE single point of a molecule in our DFT code, with a search for lower electronic states, 2 runs (5 to 11 atoms): 8 to 11 s each on 8 vCPUs (AMD EPYC).", "HSE06-D3(BJ) single point of a molecule in our DFT code, with a search for lower electronic states, 2 runs (5 to 11 atoms): 22 to 28 s each on 8 vCPUs (AMD EPYC).", "ωB97M-V single point of a molecule in our DFT code, with a search for lower electronic states, 2 runs (5 to 11 atoms): 50 to 118 s each on 8 vCPUs (AMD EPYC, Intel Xeon).", "a run of our DFT code that needed more memory, 2 runs (160 atoms): 667 to 1,033 s each on 16 vCPUs (AMD EPYC, Intel Xeon).", "HSE06-D3(BJ) single point in our DFT code, with a search for lower electronic states (160 atoms): 2,155 s on 32 vCPUs (Intel Xeon).", "ωB97M-V single point in our DFT code, with a search for lower electronic states (160 atoms): 3,157 s on 32 vCPUs (AMD EPYC).", "rev-vdW-DF2 single points on 4 structures in our DFT code, with a search for lower electronic states (171 atoms): 1,571 s on 16 vCPUs (Intel Xeon).", "RPBE single points on 4 structures in our DFT code, with a search for lower electronic states (171 atoms): 846 s on 16 vCPUs (Intel Xeon).", "HSE06-D3(BJ) single points on 4 structures in our DFT code, with a search for lower electronic states (171 atoms): 168 s on one H100.", "ωB97M-V single points on 4 structures in our DFT code, with a search for lower electronic states (171 atoms): 549 s on one H100.", "r²SCAN+rVV10 force constants by finite differences in our DFT code, 5 runs (160 to 171 atoms): 1,401 to 10,942 s each on 16 vCPUs (AMD EPYC, Intel Xeon).", "r²SCAN+rVV10 force constants by finite differences in our DFT code, 2 runs (5 to 11 atoms): 78 to 328 s each on 8 vCPUs (AMD EPYC).", "single points of a molecule or a capped cluster in HSE06-D3(BJ), ωB97M-V, r²SCAN+rVV10, in a triple-zeta basis, in our DFT code, 7 runs (5 to 25 atoms): 3 to 98 s each on 8 vCPUs (AMD EPYC, AMD EPYC 9755, Intel Xeon).", "CCSD(T) of a molecule or a capped cluster in a triple-zeta basis, with MP2 in a quadruple-zeta one, in our DFT code, 2 runs (14 to 20 atoms): 44 to 218 s each on 16 vCPUs (Intel Xeon, Intel Xeon 6975P-C).", "CCSD(T) of a molecule or a capped cluster in a triple-zeta basis, with MP2 in a quadruple-zeta one, in our DFT code, 2 runs (5 to 11 atoms): 3 to 20 s each on 8 vCPUs (AMD EPYC, AMD EPYC 9755).", "CCSD(T) of a molecule or a capped cluster in a triple-zeta basis, with MP2 in a quadruple-zeta one, in our DFT code, 3 runs (25 atoms): 70 to 95 s each on 32 vCPUs (AMD EPYC)."]}